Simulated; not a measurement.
{"formula": "La3Pt4As4", "space_group": "Immm", "property": "optical response and colour of a metal", "method": {"name": "r²SCAN", "program": "dft", "known_error": "In our tests on 21 metals, its reflectance near 633 nm missed the measured one by 4 percentage points in the median, but by 19 to 28 in copper, TiN and AuAl₂, and in an earlier test by 38 in VN."}, "notes": ["The spectrum is that of independent particles, without local fields or spin–orbit coupling. The free electrons' damping isn't calculated, but taken as 0.1 eV. The transitions between bands are smeared by 0.1 eV, and their lifetimes, which would smooth peaks and dips, are left out.", "A reflectance is a flat surface's at normal incidence, and the colour is that of its mirror reflection in daylight. They and ε are means over polarisations. The film is free-standing and has that mean ε, and the sunlight is AM1.5G. The sphere is far smaller than the wavelength, and a value for a range is a mean over photon energy.", "r²SCAN misplaces the f levels of La, so the transitions from or to them are unreliable.", "The lowest plasmon is taken as the first energy at which ε₁ rises through zero with an ε₂ under 2, or under 5 if that zero is sharp. The strongest peak of energy loss can lie far higher. Over 8 eV ε₁ often grazes zero, so the plasmon can be many eV wide, and another zero could have counted. Its energy hasn't been tested against measurement."], "values": {"unscreened_plasma_energy_of_free_electrons_eV": 2.76, "least_unscreened_plasma_energy_over_polarisations_eV": 2.35, "polarisation_of_plasmon_and_onset": "along a", "lowest_plasmon_eV": 13.07, "interband_onset_eV": null, "reflectance_percent": {"450 nm": 39, "550 nm": 41, "633 nm": 44, "650 nm": 44}, "permittivity_at_633_nm": {"ε1": 3.5, "ε2": 14}, "interband_ε2": {"0.5 eV": 37, "0.75 eV": 31, "1 eV": 27, "1.25 eV": 18, "1.5 eV": 15, "2 eV": 13, "3 eV": 12, "5 eV": 8.8}, "colour_CIELAB": {"L*": 71, "a*": 0, "b*": 3, "C*": 3}, "sunlight_absorbed_by_an_opaque_piece_percent": 53, "daylight_through_a_10_nm_film_percent": 35, "width_of_hyperbolic_range_eV": 0.0, "absorption_of_a_small_sphere_in_water_um2_per_um3": {"400 to 700 nm": 14, "700 to 1350 nm": 6.6}, "mean_interband_ε2_from_800_to_2500_nm": 25}, "structure": {"cell": {"a": 4.287, "b": 4.378, "c": 25.111}, "sites": [["La", "2a", 0, 0, 0], ["La", "4j", 0.5, 0, 0.3491], ["Pt", "4i", 0, 0, 0.2545], ["Pt", "4j", 0.5, 0, 0.0949], ["As", "4i", 0, 0, 0.4481], ["As", "4j", 0.5, 0, 0.1939]], "relaxed_in": "r²SCAN", "starting_structure": "a calculated one from the Alexandria database"}, "ground_state": {"method": "r²SCAN", "program": "dft", "energy_above_hull_meV_per_atom": 103, "magnetic_order": "none"}, "notes_on_the_results": {"notes": ["The free electrons' plasma energy is 2.76 eV (3.0 along a, 2.9 along b and 2.4 along c). The plasmon is given for light polarised along a, where the crystal conducts best. That polarisation's ε₁ first rises through zero at 1.05 eV, but with an ε₂ of 12 that is too damped to count as a plasmon. The lowest zero that is sharp, or has little loss, is the plasmon at 13.07 eV.", "For light polarised along a, the ε₂ of the transitions between bands is already over 1 at 0.3 eV, the lowest energy that is looked at, so no onset is given. A clear window, in which it stays under 1 just above the plasmon, is looked for only where the plasmon lies under 5 eV.", "At 633 nm, by axis, ε is 7.6 + 8.4i along a, 4.0 + 14i along b and −1.2 + 20i along c. Depending on the polarisation, it reflects 33% along a, 43% along b and 55% along c, a contrast of 21 points by the unrounded values.", "The absorption of a small sphere of it in water has no strong, clear peak between 0.5 and 5 eV, but rises to 41 μm² per μm³ by 5 eV. The sphere's plasmon needs ε₁ near −3.5 and a small ε₂.", "From 5.28 eV to 7.05 eV, ε₁ is negative for one polarisation and positive for another, and that is the widest of several such stretches. But to count as hyperbolic it has to be larger in size than ε₂ in both, and no such range is 0.05 eV wide. Within that stretch it comes nearest at 6.48 eV, where ε is 1.2 + 7.5i along a, −1.1 + 7.5i along b and 0.19 + 7.5i along c."]}, "run_times": {"this_property": ["r²SCAN single point with independent-particle optics (11 atoms, 240 k-points, 207 bands, k·p interpolation between the k-points): 6.2 min on 4 vCPUs (Intel Xeon)."]}}